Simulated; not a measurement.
{"formula": "LiPtGa2", "space_group": "Fm-3m", "property": "electron–phonon coupling and superconductivity", "method": {"name": "Harmonic phonons and their coupling to the electrons by linear response in PBEsol, with spin–orbit coupling, and then the isotropic Eliashberg equations, with an assumed μ* of 0.13, the conventional value (arXiv:cond-mat/9604124), which we take at the phonons' root mean square energy", "program": "dft", "known_error": "In our tests on 11 heavy superconductors it gave 0.4 to 3.4 times the measured transition temperatures, and typically 0.8 times."}, "notes": ["The mesh of phonons stands for a supercell 13 Å wide. The electrons' smearing of 0.4 eV, with which the phonons were calculated, can hide a weak charge-density wave. For the sums over the Fermi surface, the phonons and their coupling were interpolated onto a much denser mesh.", "Our own script gets the gap at 0 K, which is Δ and not 2Δ, from the isotropic transition by Mitrović's fit, the coherence length from that gap, and the penetration depth from λ and the plasma energy, as means over directions for a crystal without defects.", "It's in PBEsol since we don't run r²SCAN's linear response with spin–orbit coupling."], "caution": "Some of these results are doubtful; see the notes after them.", "values": {"electron_phonon_coupling_lambda": 0.45, "lambda_by_the_element_that_moves": {"Li": 0.03, "Pt": 0.21, "Ga": 0.21}, "three_lowest_branches_share_of_lambda_percent": 55, "most_strongly_coupled_share_of_the_zone_that_gives_half_of_lambda_percent": 35, "superconducting_temperature_K": 0.44, "superconducting_temperature_at_other_mu_star_K": {"0.10": 0.85, "0.16": 0.19}, "superconducting_temperature_anisotropic_K": 0.45, "superconducting_temperature_by_mcmillans_formula_K": 0.53, "superconducting_temperature_by_allen_and_dynes_formula_K": 0.54, "superconducting_gap_meV": 0.066, "london_penetration_depth_nm": 36, "coherence_length_nm": 2200, "sommerfeld_coefficient_with_phonon_enhancement_mJ_per_K2_per_mol_of_formula_units": 3.1, "states_of_both_spins_at_fermi_level_per_eV_per_atom": 0.23, "plasma_energy_eV": 6.6, "root_mean_square_fermi_speed_1e6_m_per_s": 1.02, "coupling_weighted_logarithmic_mean_phonon_energy_meV": 11, "coupling_weighted_root_mean_square_phonon_energy_meV": 17, "lambda_times_mean_square_phonon_energy_meV2": 130, "phonon_energy_below_which_half_of_lambda_lies_meV": 11, "highest_phonon_energy_meV": 46}, "structure": {"cell": {"a": 6.103}, "sites": [["Li", "4a", 0, 0, 0], ["Pt", "4b", 0.5, 0.5, 0.5], ["Ga", "8c", 0.25, 0.25, 0.25]], "relaxed_in": "r²SCAN", "starting_structure": "a measured one from the Crystallography Open Database"}, "ground_state": {"method": "r²SCAN", "program": "dft", "energy_above_hull_meV_per_atom": 14, "magnetic_order": "none"}, "notes_on_the_results": {"notes": ["The values aren't for the structure given, but for the one to which it relaxes again in PBEsol without spin–orbit coupling, where its volume is 0.9% smaller.", "The anisotropic transition temperature is from equations that let the gap vary over the Fermi surface, and follow the density of states away from the Fermi level. At a quarter of that temperature, the middle 90% of the states at the Fermi level have gaps of 0.059 to 0.080 meV, a spread of 31% of their mean. With a transition under 1 K, that spread is unsure, and isn't among the values.", "With an eighth of the points on the mesh for the Fermi surface, λ comes out 1% lower, and the transition within 0.1 K. The full mesh's density of states is within 3% of the converged one. The phonons' own mesh wasn't refined. The phonons were calculated directly at none of the wavevectors that would double the primitive cell, so an instability there could be missed."]}, "run_times": {"this_property": ["PBEsol single point (4 atoms, 6×6×6 k-mesh): 5 s on 4 vCPUs (Intel Xeon).", "PBEsol relaxation, 2 runs (4 atoms, 4 steps): 6 s (9×9×9 k-mesh) and 9 s (16×16×16 k-mesh) on 4 vCPUs (Intel Xeon).", "PBEsol+SOC DFPT electron–phonon coupling with its ground state, Boltzmann resistivity and Eliashberg equations (4 atoms, 9×9×9 k-mesh, 3×3×3 q-mesh, 24×24×24 fine k- and q-mesh): 11 min on 60 vCPUs (AMD EPYC).", "Together these used 11 vCPU-hours."]}}